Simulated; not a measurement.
{"formula": "Sr3Sn2VO9", "space_group": "C2/m", "property": "band gap", "method": {"name": "HSE06, without phonons or spin–orbit coupling, but for the values that name the coupling", "program": "dft", "known_error": "In our tests on seven magnetic oxides of Ti or V, HSE06's gap was 0.9 to 2.2 eV wider than the measured one."}, "notes": ["Whether the gap is direct is judged in the zone of the magnetic cell, which is twice as large as the crystal's primitive cell and folds its bands.", "Excitations within a partly filled d shell can absorb light far below this gap.", "That is with the moments along c, and is only an estimate, since a magnet's band edges may be other states in the two methods.", "The remaining notes are on the crystal's structure and ground state.", "r²SCAN+U can choose the wrong magnetic order, or give one to a crystal that really has none.", "A U can give moments to a compound with one d electron that really has none, as it does the metal SrVO₃, and VO₂, whose ions really pair.", "With a U, an order of the d orbitals can distort a crystal far more than it really does."], "structure": {"cell": {"a": 9.739, "b": 5.679, "c": 6.921, "beta": 91.02}, "sites": [["Sr", "2a", 0, 0, 0], ["Sr", "4i", 0.3349, 0, 0.3351], ["Sn", "4i", 0.3307, 0, 0.827], ["V", "2c", 0, 0, 0.5], ["O", "2b", 0, 0.5, 0], ["O", "4e", 0.25, 0.25, 0], ["O", "4i", 0.145, 0, 0.6765], ["O", "8j", 0.095, 0.2465, 0.3491]], "relaxed_in": "r²SCAN+U (U = 1 eV on V)", "starting_structure": "a calculated one from the Alexandria database"}, "values": {"band_gap_eV": 3.0, "gap_type": "indirect", "least_direct_gap_eV": 3.05, "band_gap_with_spin_orbit_eV": 3.0, "sizes_of_the_largest_moments_within_atomic_spheres_μB": {"V": 0.78}}, "ground_state": {"method": "r²SCAN+U", "program": "dft", "energy_above_hull_meV_per_atom": 50, "band_gap_eV": 1.34, "band_gap_with_spin_orbit_eV": 1.34, "magnetic_order": "antiferromagnetic"}, "notes_on_the_results": {"notes": ["Spin–orbit coupling doesn't change the gap in r²SCAN+U on this structure, and so is taken not to change HSE06's.", "The remaining notes are on the crystal's structure and ground state.", "The crystal's relaxation began in space group P-3m1 with 15 atoms in the primitive cell, and didn't keep that symmetry."]}, "run_times": {"this_property": ["HSE06 single point with band energies (30 atoms, 18 k-points, bands at 7 k-points, spin-polarised): 1.8 min on 16 vCPUs (AMD EPYC)."]}}